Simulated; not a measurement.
{"formula": "Zr5RuSb3", "space_group": "P6_3/mcm", "property": "electric field gradients and quadrupole couplings", "method": {"name": "r²SCAN", "program": "dft", "known_error": "In our tests on 74 crystals, 83 quadrupole couplings of various elements lay typically 10% from the measured ones, and within 25% four times in five, though small ones can be far off."}, "notes": ["The gradients are for atoms at rest. Vzz is the tensor's principal value of largest size. A coupling is the size of eQVzz/h, for the isotope's tabulated quadrupole moment Q (Stone, IAEA, INDC(NDS)-0833, 2021). A site's number counts its element's sites in the structure's order.", "Spin–orbit coupling is left out, which can move the gradients at and beside Sb. In our tests it moved some heavy elements' by next to nothing, and Bi's in Bi₂Se₃ by over half."], "caution": "Some of these results are doubtful; see the notes after them.", "structure": {"cell": {"a": 8.688, "c": 5.871}, "sites": [["Zr", "4d", "1/3", "2/3", 0], ["Zr", "6g", 0.2546, 0, 0.25], ["Ru", "2b", 0, 0, 0], ["Sb", "6g", 0.6057, 0, 0.25]], "relaxed_in": "r²SCAN", "starting_structure": "a calculated one from the Materials Project"}, "values": {"sites": {"Zr1": {"Vzz_1e21_V_per_m2": -2.18, "asymmetry": 0.0, "isotope": "91Zr", "quadrupole_coupling_size_MHz": 9.27, "highest_NQR_line_MHz": 2.78}, "Zr2": {"Vzz_1e21_V_per_m2": -5.48, "asymmetry": 0.21, "isotope": "91Zr", "quadrupole_coupling_size_MHz": 23.3, "highest_NQR_line_MHz": 6.93}, "Ru": {"Vzz_1e21_V_per_m2": -14.6, "asymmetry": 0.0, "isotope": "101Ru", "quadrupole_coupling_size_MHz": 162, "highest_NQR_line_MHz": 48.6}, "Sb": {"Vzz_1e21_V_per_m2": 6.65, "asymmetry": 0.78, "Vzz_axis": "along c", "isotope": "121Sb", "quadrupole_coupling_size_MHz": 87.3, "highest_NQR_line_MHz": 23.9}}}, "ground_state": {"method": "r²SCAN", "program": "dft", "energy_above_hull_meV_per_atom": 82, "magnetic_order": "none"}, "notes_on_the_results": {"notes": ["By Löwdin's projections, Sb's p orbital along the axis of Vzz holds 1.20 electrons, and the two across it 1.25 each on average. These counts move charge from anions to cations, so they compare only between sites with like neighbours, and to about 0.03 electron. In our tests an imbalance of under 0.2 electron followed the gradient poorly.", "At Zr1, Zr2 and Ru, a coarser mesh of k-points may change the gradient by up to a quarter, or by 0.04 × 10²¹ V/m² where it is small."]}, "run_times": {"this_property": ["r²SCAN single point with electric field gradients, 2 runs (18 atoms): 15 s (324 k-points) and 23 s (704 k-points) on 16 vCPUs (AMD EPYC).", "r²SCAN single point (18 atoms, 324 k-points): 18 s on 16 vCPUs (AMD EPYC).", "Together these used 15 vCPU-minutes."]}}